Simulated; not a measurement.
{"formula": "BaGa2Te4", "space_group": "P4/nbm", "property": "refractive index and optical absorption", "method": {"name": "r²SCAN+rVV10 by independent particles, moved to HSE06's gap, without excitons, local fields, phonons or spin–orbit coupling", "program": "dft", "known_error": "In our tests on 54 crystals with direct gaps over 1.2 eV, it missed the refractive index measured below the gap by 3% on average, while Abbe numbers were about a quarter too high, and absorption near the edge was often only half the measured."}, "notes": ["If p, d or f levels of Te form a band edge, spin–orbit coupling mixes them, which can brighten a weak or forbidden transition, though not one that parity forbids.", "The onsets share the error of HSE06's gap. In our tests on 150 semiconductors to which it gave 1 to 4 eV, HSE06 missed the measured gap by 0.3 eV on average, and was up to about 1 eV too narrow in ionic ones.", "The remaining notes are on the crystal's structure and ground state.", "Without spin–orbit coupling, a narrow gap in r²SCAN+rVV10 of a compound of Sb, Te, Hg or Tl can be too wide as well as too narrow.", "With spin–orbit coupling a gap in r²SCAN+rVV10 is usually too narrow, so it needn't be nearer the real one than the gap without."], "caution": "Some of these results are doubtful; see the notes after them.", "values": {"refractive_index_at_long_wavelengths": 2.78, "electronic_permittivity": 7.74, "refractive_index_at_589_nm": 3.24, "refractive_index_at_589_nm_by_polarisation": {"across c": 3.11, "along c": 3.47}, "birefringence_at_long_wavelengths": 0.279, "birefringence_at_589_nm": 0.354, "abbe_number": null, "onset_of_direct_absorption_at_1_per_μm_eV": 2.32, "onset_above_band_gap_eV": 1.17, "onset_of_direct_absorption_at_10_per_μm_eV": 2.52, "direct_absorption_at_589_nm_per_μm": 0.27, "efficiency_of_an_ideal_solar_cell_0.5_μm_thick_by_direct_absorption_percent": 8.4}, "structure": {"origin_choice": 2, "cell": {"a": 8.495, "c": 6.73}, "sites": [["Ba", "2a", 0.25, 0.25, 0], ["Ga", "2c", 0.75, 0.25, 0], ["Ga", "2d", 0.75, 0.25, 0.5], ["Te", "8m", 0.0807, 0.9193, 0.2519]], "relaxed_in": "r²SCAN+rVV10", "starting_structure": "a guess, made by putting other elements into another crystal's structure, and relaxing or resizing it with learned potentials"}, "ground_state": {"method": "r²SCAN+rVV10", "program": "dft", "energy_above_hull_meV_per_atom": 0, "magnetic_order": "none"}, "notes_on_the_results": {"notes": ["Every transition is moved up by 0.37 eV, which makes the least direct gap 1.15 eV, as in HSE06. That is also its band gap.", "The transition across r²SCAN+rVV10's least direct gap, at Γ, is weak: its Kane energy 2|p|²/m is 0.02 eV, as a mean over polarisations (0.00 across c and 0.06 along c). The first transition at that point whose mean Kane energy is 1 eV or more lies 1.58 eV higher.", "Direct absorption that is under 1 per μm, but can still matter in a thick piece, begins at the least direct gap of 1.15 eV.", "The polarisations' onsets lie close together: their spread, from where one reaches 1 per μm to where all do, is 0.07 eV.", "Up to 8 eV, the mean ε₂, smoothed by 0.1 eV, has peaks of 9.4 at 3.7 eV and 13 at 5.4 eV.", "Light of 589 nm lies above the direct gap, so the index there is the real part of a complex one, which we haven't tested and which can change fast with the wavelength. The mean index rises by 0.7652 from 656 to 486 nm, for an Abbe number of 2.9, which doesn't count, since the crystal absorbs at or near those wavelengths.", "Sunlight (AM1.5G) offers 42.5 mA/cm² above the band gap of 1.15 eV, of which a film 500 nm thick on a mirror, with no reflection at its front, absorbs 11.1. With only the radiative loss of a perfect absorber with that gap, a film's efficiency would be 8.4%.", "Spin–orbit coupling, which is left out, narrows the least direct gap by 0.26 eV, and may move the onsets by as much. The absorption at 589 nm could then be much stronger."]}, "run_times": {"this_property": ["HSE06 single point with band energies (14 atoms, 36 k-points, bands at 4 k-points): 29 s on 16 vCPUs (AMD EPYC).", "r²SCAN+rVV10 single point with independent-particle optics (14 atoms, 72 k-points, 36-point k-mesh for the optics, 193 bands, k·p interpolation between the k-points): 81 s on 4 vCPUs (AMD EPYC).", "r²SCAN+rVV10 single point with independent-particle optics (14 atoms, 72 k-points, 1 k-point for the optics, 34 empty bands): 33 s on 4 vCPUs (AMD EPYC).", "Together these used 15 vCPU-minutes."]}}